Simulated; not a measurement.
{"formula": "Mg4RhBi", "space_group": "C2/c", "property": "plasma frequency and Fermi velocity", "method": {"name": "r²SCAN", "program": "The DFT code and BoltzTraP2 26.3.1", "known_error": "In our tests on 28 metals, its plasma frequencies missed the measured ones by 13% in the median and were mostly too high, most of all in the magnets Fe and FeSn, at 1.7 and 2.6 times the measured."}, "notes": ["BoltzTraP2 interpolated the bands from 4514 irreducible k-points. The sums over the Fermi surface are at 300 K, without spin–orbit coupling. The plasma frequency is Drude's, unscreened. All electrons are taken to have one mean free path λ, which isn't calculated. Correlations that make electrons heavier are left out."], "values": {"plasma_frequency_eV": 2.39, "rms_fermi_velocity_1e5_m_per_s": 4.32, "resistivity_times_mean_free_path_1e-16_ohm_m2": 40.4, "lowest_plasma_frequency_eV": 1.81, "highest_plasma_frequency_eV": 2.96, "resistivity_times_mean_free_path_along_best_axis_1e-16_ohm_m2": 28.5, "resistivity_times_mean_free_path_along_worst_axis_1e-16_ohm_m2": 60.8}, "structure": {"cell": {"a": 7.803, "b": 13.204, "c": 5.792, "beta": 99.6}, "sites": [["Mg", "8f", 0.1059, 0.1541, 0.0189], ["Mg", "8f", 0.233, 0.4439, 0.443], ["Rh", "4e", 0, 0.0009, 0.25], ["Bi", "4e", 0, 0.6496, 0.25]], "relaxed_in": "r²SCAN", "starting_structure": "a calculated one from the Alexandria database"}, "ground_state": {"method": "r²SCAN", "program": "dft", "energy_above_hull_meV_per_atom": 66, "magnetic_order": "none"}, "notes_on_the_results": {"notes": ["The plasma frequency is 2.96 eV at 19° from the normal to the bc plane, 2.26 along b and 1.81 at 19° from c, with a root mean square of 2.39. On their own k-mesh, these sums have 0.29 states per eV and atom at the Fermi level.", "The resistivity times λ is 28.5 × 10⁻¹⁶ Ω m² at 19° from the normal to the bc plane, 44.1 along b and 60.8 at 19° from c, with a harmonic mean of 40.4."]}, "run_times": {"this_property": ["r²SCAN single point with band energies, 11 runs (12 atoms, 160 k-points): from 15 s (bands at 223 k-points) to 67 s (bands at 1,611 k-points) on 16 vCPUs (AMD EPYC), summing to 5.7 min.", "BoltzTraP2, band interpolation and Boltzmann transport, 4 runs (12 atoms, 4 bands): from 3 s (89 irreducible k-points) to 12 s (1,611 irreducible k-points) on 4 vCPUs (AMD EPYC), summing to 23 s.", "BoltzTraP2, band interpolation and Boltzmann transport (12 atoms, 4 bands, 4,514 irreducible k-points): 30 s on 32 vCPUs (AMD EPYC).", "Together these used 1.8 vCPU-hours."]}}